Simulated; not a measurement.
{"formula": "Sr2Pd7Al12", "space_group": "P-6", "property": "orbital make-up of the electronic states", "method": {"name": "r²SCAN, with Löwdin's projections of the states", "program": "our DFT code", "known_error": "In our tests on 61 crystals, our DFT code and VASP agreed within 0.05 eV on a centre and 1 point on a share nine times in ten, but another choice of orbitals often changes a share by 10 to 60% of itself, and typically moves a centre by 0.1 eV, or by 0.3 for an early metal's d and 0.7 for a metal's p."}, "notes": ["Our DFT code projects the states on free atoms' orbitals, made orthogonal by Löwdin's method, and our own script averages over energy, so counts and shares are approximate.", "A shell's centre is the mean energy of the middle 80% of its filled states, over all its element's atoms, and its marks are the means around their 10% and 90% points. Its count includes its share of the bonds, so a formally empty shell has one too.", "Energies are from the Fermi level, and states are counted down to −12 eV, or −17 for Al 3p. A shell may have gaps between its marks, so its centre is a mean and needn't be a level. Weight in a distant band can pull a mark far out, and the centre too.", "Densities of states are of both spins, and are converged to about 5%, except beside narrow peaks and in dips. Those at the Fermi level are averaged over about 0.1 eV, so beside a steep edge they take in its tail.", "The rest of the states lies in shells that aren't named, such as most elements' outer s, or in no orbital, as between the atoms. Most metals' empty p shells aren't projected on, so their neighbours' counts and shares take in part of that weight.", "The empty d shell of Sr is projected on for the shares, and not for the counts.", "The d shell of Sr is wide enough to take in part of the neighbours' states, so its weight at the Fermi level can be too high."], "values": {"filled_shells": {"Pd 4d": {"electrons_per_atom": 9.3, "centre_eV": -3.97, "lower_mark_eV": -5.5, "upper_mark_eV": -2.5}, "Al 3p": {"electrons_per_atom": 2.2, "centre_eV": -3.42, "lower_mark_eV": -7.4, "upper_mark_eV": -0.5}}, "states_at_the_fermi_level_per_eV_per_atom": 0.36, "mean_states_per_eV_per_atom_in_ranges_from_the_fermi_level": {"−1.5 to 0 eV": 0.4, "−0.3 to 0 eV": 0.43, "0 to 0.3 eV": 0.27, "0 to 1.5 eV": 0.25}, "shares_at_the_fermi_level_percent": {"Al 3p": 60, "Pd 4d": 15, "Sr 4d": 11, "the rest": 13}, "states_at_the_fermi_level_per_eV_per_atom_of_its_element": {"Sr 4d": 0.42, "Pd 4d": 0.17, "Al 3p": 0.38}}, "structure": {"cell": {"a": 9.977, "c": 4.214}, "sites": [["Sr", "1a", 0, 0, 0], ["Sr", "1d", "1/3", "2/3", 0.5], ["Pd", "1e", "2/3", "1/3", 0], ["Pd", "3j", 0.0129, 0.4569, 0], ["Pd", "3k", 0.2533, 0.249, 0.5], ["Al", "3j", 0.1543, 0.7685, 0], ["Al", "3j", 0.3788, 0.2098, 0], ["Al", "3k", 0.0124, 0.2803, 0.5], ["Al", "3k", 0.5497, 0.4143, 0.5]], "relaxed_in": "r²SCAN", "starting_structure": "a calculated one from the Alexandria database"}, "ground_state": {"method": "r²SCAN", "program": "our DFT code", "energy_above_hull_meV_per_atom": 9, "magnetic_order": "none"}, "notes_on_the_results": {"notes": ["Within 1.5 eV of the Fermi level the density of states, per eV and atom and averaged over about 0.1 eV, is highest (0.50) at −1.35 eV. Within 1.5 eV of the Fermi level it is lowest (0.17) at +0.45 eV."]}, "run_times": {"this_property": ["Our DFT code, r²SCAN single point with density of states, 2 runs (21 atoms, 144 k-points, 1,024-point k-mesh for the density of states): 58 to 62 s each on 16 vCPUs (AMD EPYC).", "Of these, the runs added for the analysis of the shells (methods run: r²SCAN) used 17 vCPU-minutes.", "Of these, the runs added for the analysis of the Fermi level (methods run: r²SCAN) used 15 vCPU-minutes.", "A calculation may also rest on runs that weren't added for it."]}}